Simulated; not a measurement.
{"formula": "C5H5O4Cl", "space_group": "P-1", "property": "relaxed structure and formation energy", "method": {"name": "r²SCAN+rVV10", "program": "dft", "known_error": "On molecular and organic crystals with hydrogen in our tests, none with a Hubbard U, it put 14 formation energies 0.1 eV per atom below their measured enthalpies, and made volumes 5% too small, on average. Its competing phases and elements may have used any of our builds. Put on one zero, their energies agreed within 0.13 meV per atom in nine of ten, but about one magnetic run in fifty ended in another state."}, "notes": ["The hull is built from a list of measured and predicted phases of these elements, in the same method. Most of those were relaxed by a learned potential and then loosely by DFT, which in a few left the potential's cell as it was.", "The formation energy leaves out zero-point energy, which matters with so much hydrogen.", "The cohesive energy is relative to free atoms, and not to free molecules.", "An organic compound can lie far above the hull and still keep, since its bonds change only over high barriers.", "A label such as C1 counts that element's sites, in the structure's order.", "The formation energy is relative to graphite, H₂ molecules, O₂ molecules and Cl₂ molecules.", "Our list of phases has no other structure of this formula, so none was compared.", "In a crystal of molecules, the gap in r²SCAN+rVV10 was typically 35 to 45% narrower than by G₀W₀ in our tests."], "values": {"formation_energy_eV_per_atom": -0.63, "energy_above_hull_meV_per_atom": 188, "cohesive_energy_eV_per_atom": 4.83, "band_gap_eV": 3.77, "gap_is_direct": false, "least_direct_gap_eV": 3.81, "density_g_per_cm3": 1.73, "volume_Å3_per_atom": 10.55, "magnetic_order": "none", "dimensions_of_bonding": 0, "is_polar": false, "nearest_neighbours_Å": {"H–O": 1.01, "C–H": 1.08, "C–O": 1.23, "C–C": 1.34, "C–Cl": 1.73}, "neighbours": {"C1": "2 C at 1.34 and 1.50 Å (127° apart) and 1 Cl at 1.73 Å", "C2": "1 H at 1.08 Å and 2 C at 1.34 and 1.46 Å (C–C–C 122°)", "C3": "2 H at 1.09 Å (108° apart) and 2 C at 1.50 and 1.51 Å (C–C–C 112°)", "C4 and C5": "2 O at 1.23 to 1.32 Å (123 to 124° apart) and 1 C at 1.46 to 1.51 Å", "H1, H2 and H3": "1 C at 1.08 to 1.09 Å", "H4 and H5": "1 O at 1.01 Å, facing 1 O at 1.58 to 1.59 Å (O–H···O 177 to 178°)", "O1 and O4": "1 H at 1.01 Å and 1 C at 1.30 to 1.32 Å", "O2 and O3": "1 C at 1.23 Å", "Cl": "1 C at 1.73 Å"}, "lowest_mixture_of_other_formulas": [{"formula": "(H3O)Cl·2H2O", "space_group": "Cc", "share_of_atoms": 0.367, "formation_energy_eV_per_atom": -1.036, "structure_is_from": "the Materials Project"}, {"formula": "C", "share_of_atoms": 0.267}, {"formula": "CO2", "space_group": "Pa-3", "share_of_atoms": 0.2, "formation_energy_eV_per_atom": -1.384, "structure_is_from": "the Materials Project"}, {"formula": "(H3O)Cl", "space_group": "R3m", "share_of_atoms": 0.167, "formation_energy_eV_per_atom": -0.969, "structure_is_from": "the Materials Project"}], "energy_above_that_mixture_meV_per_atom": 188}, "structure": {"cell": {"a": 6.695, "b": 6.772, "c": 7.283, "alpha": 88.75, "beta": 75.66, "gamma": 81.61}, "sites": [["C", "2i", 0.0271, 0.2259, 0.1779], ["C", "2i", 0.0271, 0.7358, 0.986], ["C", "2i", 0.1063, 0.7223, 0.6271], ["C", "2i", 0.2324, 0.6332, 0.9929], ["C", "2i", 0.2851, 0.8422, 0.5759], ["H", "2i", 0.0157, 0.7553, 0.5212], ["H", "2i", 0.0809, 0.2165, 0.8805], ["H", "2i", 0.1702, 0.5642, 0.6148], ["H", "2i", 0.3977, 0.5304, 0.1612], ["H", "2i", 0.4445, 0.1508, 0.5818], ["O", "2i", 0.2517, 0.5987, 0.1669], ["O", "2i", 0.2702, 0.0116, 0.6413], ["O", "2i", 0.3736, 0.5837, 0.8501], ["O", "2i", 0.4477, 0.7552, 0.4524], ["Cl", "2i", 0.2738, 0.1013, 0.1671]], "relaxed_in": "r²SCAN+rVV10", "before_relaxation": {"source": "a measured one from the Crystallography Open Database", "space_group": "P-1", "cell": {"a": 6.825, "b": 7.064, "c": 7.491, "alpha": 89.27, "beta": 74.03, "gamma": 80.28}, "sites": [["C", "2i", 0.0148, 0.2281, 0.1785], ["C", "2i", 0.0299, 0.737, 0.9822], ["C", "2i", 0.1252, 0.719, 0.6287], ["C", "2i", 0.2349, 0.6354, 0.9905], ["C", "2i", 0.2928, 0.8416, 0.5759], ["H", "2i", 0.056, 0.7378, 0.5363], ["H", "2i", 0.0734, 0.2211, 0.9032], ["H", "2i", 0.1944, 0.5867, 0.6129], ["H", "2i", 0.3725, 0.5403, 0.1577], ["H", "2i", 0.4538, 0.1656, 0.583], ["O", "2i", 0.2419, 0.6004, 0.1625], ["O", "2i", 0.2722, 0.0018, 0.6441], ["O", "2i", 0.3813, 0.5891, 0.8535], ["O", "2i", 0.4557, 0.7613, 0.4455], ["Cl", "2i", 0.2593, 0.1037, 0.17]]}}, "measured": ["Measured at 213 K: a = 6.825 Å, b = 7.064 Å, c = 7.491 Å, α = 89.27°, β = 74.03° and γ = 80.28° (Journal of the American Chemical Society, 2003; COD 4113695). The relaxed volume is 7.5% smaller. In the measured cell, the relaxed fractional coordinates put every atom but H within 0.14 Å of its measured place, and every H within 0.33 Å. A measured place of H is often rough, above all where it was found with X-rays, which hardly see H and put it too near the atom that it is bonded to."], "notes_on_the_results": {"notes": ["DFT reaches this structure both by itself and after a learned potential has taken the relaxation's first steps. No distortion of lower symmetry was looked for, except any that an order of spins or orbitals brings, so the crystal may be unstable against one.", "Its volume ends 7% smaller than in the measured structure from which it began. The calculation leaves out thermal and zero-point expansion.", "The strongest bonds, judged by their lengths, form separate C₅H₅O₄Cl groups, and the shortest contact between those is H–O at 1.58 Å. Between atoms other than H it is O–O at 2.59 Å.", "No moments survive from a start with parallel spins.", "The band gap is indirect, from Γ to the zone-boundary point k = (0.5, 0, 0). The least direct gap lies at a point near k = (−0.03, 0.28, 0.17). Here k is in the reciprocal axes of the conventional cell."]}, "run_times": {"relaxation_and_ground_state": ["The learned potential PET-MAD, first guess at the structure, which DFT may not use (30 atoms): 22 s on 4 vCPUs (AMD EPYC).", "r²SCAN+rVV10 single point, 2 runs (30 atoms, 36 k-points, spin-polarised): 8 s each on 16 vCPUs (AMD EPYC).", "r²SCAN+rVV10 relaxation, 5 runs (30 atoms): from 7 s (36 k-points, 2 steps) to 17 s (36 k-points, 16 steps) on 16 vCPUs (AMD EPYC), summing to 68 s.", "r²SCAN+rVV10 single point with band energies, 2 runs (30 atoms, 36 k-points): 8 s (bands at 53 k-points) and 16 s (bands at 139 k-points) on 16 vCPUs (AMD EPYC).", "Together these used 30 vCPU-minutes."]}}